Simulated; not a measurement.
{"formula": "SrCuSi", "space_group": "P6_3/mmc", "property": "optical response and colour of a metal", "method": {"name": "r²SCAN", "program": "dft", "known_error": "In our tests on 21 metals, its reflectance near 633 nm missed the measured one by 4 percentage points in the median, but by 19 to 28 in copper, TiN and AuAl₂, and in an earlier test by 38 in VN."}, "notes": ["The spectrum is that of independent particles, without local fields or spin–orbit coupling. The free electrons' damping isn't calculated, but taken as 0.1 eV. The transitions between bands are smeared by 0.1 eV, and their lifetimes, which would smooth peaks and dips, are left out.", "r²SCAN puts the filled d bands of Cu too high, so any transitions from them begin too low, in a true metal by some tenths of an eV.", "The lowest plasmon is taken as the first energy at which ε₁ rises through zero with an ε₂ under 2, or under 5 if that zero is sharp. The strongest peak of energy loss can lie far higher."], "values": {"unscreened_plasma_energy_of_free_electrons_eV": 4.84, "least_unscreened_plasma_energy_over_polarisations_eV": 0.99, "polarisation_of_plasmon_and_onset": "across c", "lowest_plasmon_eV": 3.16, "interband_onset_eV": null, "width_of_clear_window_above_plasmon_eV": 0.0, "reflectance_percent": {"450 nm": 60, "550 nm": 67, "633 nm": 65, "650 nm": 64}, "permittivity_at_633_nm": {"ε1": -5.7, "ε2": 7.8}, "interband_ε2": {"0.5 eV": 1.3, "0.75 eV": 4.6, "1 eV": 23, "1.25 eV": 31, "1.5 eV": 17, "2 eV": 7.3, "3 eV": 3.4, "5 eV": 4.9}, "plasmonic_quality_−ε1/ε2_at_633_nm": 0.74, "colour_CIELAB": {"L*": 85, "a*": -4, "b*": 6, "C*": 7}, "sunlight_absorbed_by_an_opaque_piece_percent": 39, "daylight_through_a_10_nm_film_percent": 38, "width_of_hyperbolic_range_eV": 0.78, "absorption_of_a_small_sphere_in_water_um2_per_um3": {"400 to 700 nm": 41, "700 to 1350 nm": 3.4}, "mean_interband_ε2_from_800_to_2500_nm": 17}, "structure": {"cell": {"a": 4.082, "c": 9.402}, "sites": [["Sr", "2a", 0, 0, 0], ["Cu", "2c", "1/3", "2/3", 0.25], ["Si", "2d", "1/3", "2/3", 0.75]], "relaxed_in": "r²SCAN", "starting_structure": "a calculated one from the Materials Project"}, "ground_state": {"method": "r²SCAN", "program": "dft", "energy_above_hull_meV_per_atom": 31, "magnetic_order": "none"}, "notes_on_the_results": {"notes": ["A reflectance is a flat surface's at normal incidence, and the colour is that of its mirror reflection in daylight. They and ε are means over polarisations. The film is free-standing, and the sunlight is AM1.5G. The sphere is far smaller than the wavelength, and a value for a range is a mean over photon energy.", "The crystal is so anisotropic that the film is calculated from the whole tensor of ε, and not from its mean. The film's value is the daylight that passes through flat grains which are much wider than the wavelength, averaged over all their orientations, for unpolarised light that falls face on. A single crystal 10 nm thick would pass 34 to 48%, depending on its orientation. A film whose grains are far smaller than its thickness would pass 38%, by Bruggeman's effective medium. We haven't tested either model of the grains against a measured film, and grains of a size between them can give a value outside both.", "The free electrons' plasma energy is 4.84 eV (5.9 across c and 1.0 along c). The plasmon is given for light polarised across c, where the crystal conducts best. With the transitions between bands, the lowest plasmon lies at 3.16 eV, where that polarisation's ε₁ rises through zero and ε₂, with the free electrons' part, is 1.3. By axis, the lowest plasmons are: 3.16 eV across c and none under 8 eV (a zero at 0.26 eV is too damped) along c.", "Up to 8 eV, the mean ε₂ of the transitions between bands has local peaks of 33 at 1.2 eV, 7.3 at 3.8 eV and 6.2 at 5.4 eV. For light polarised across c, the ε₂ of the transitions between bands is already over 1 at 0.3 eV, the lowest energy that is looked at, so no onset is given. It is over 1 at the plasmon, so no clear window, in which it would stay under 1, opens there.", "At 633 nm, by axis, ε is −15 + 8.2i across c and 13 + 6.9i along c. Depending on the polarisation, it reflects 79% across c and 35% along c, a contrast of 44 points.", "Between 0.5 and 5 eV, a small sphere of it in water absorbs with its most prominent peak at 2.82 eV, where its cross-section for each volume is 125 μm² per μm³ and ε is −3.4 + 1.7i for the polarisation that absorbs most. The sphere's plasmon needs ε₁ near −3.5 and a small ε₂.", "From 1.45 eV to 2.23 eV the crystal is hyperbolic: ε₁ is negative for one polarisation and positive for another, and in both larger in size than ε₂. The loss matters least at 1.96 eV, where ε is −15 + 8.2i across c and 13 + 7.0i along c. Its lower end is set by the negative ε₁, and just beyond it ε is −26 + 26i across c. Its upper end is set by the positive ε₁, and just beyond it ε is 12 + 12i along c. The next widest such range is from 0.32 to 0.78 eV."]}, "run_times": {"this_property": ["r²SCAN single point with independent-particle optics (6 atoms, 605 k-points, 83 bands, k·p interpolation between the k-points): 37 s on 4 vCPUs (AMD EPYC)."]}}